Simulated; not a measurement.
{"series": "The ions of Zn(PH3)X2, in the gas", "what_changes": "the ligand X", "about": "These values are gathered from the members' own records, and the series may have further members that aren't given here. A pair of members is compared in the methods that have both. The methods disagree on it if two put it in opposite orders, each by more than any stated margin, and it's otherwise too close to tell if one is within that margin. Signs are counted likewise. A percentage is null where the mean size is within the margin. Agreement between methods doesn't show that they're right.", "quantities": [{"quantity": "the vertical ionisation energy, in eV", "methods_and_checks": ["Single points in PySCF, in a triple-zeta basis with diffuse functions (quadruple zeta for CCSD(T)), on ωB97X-D3(BJ) structures, with a shared spin–orbit shift and, unless the value is vertical, zero-point energy. A member may never have been made. The check that follows covers only the members that are marked as within it. On 58 measured vertical ionisation energies of main-group molecules (all closed-shell, and mostly halides, hydrides and organics), ωB97M-V is off by a mean of 0.14 eV (1.3%), which passes the limit of 3% that was set beforehand, as do its trends."], "members": [{"member": "ZnMe2(PH3) (X = Me)", "ωB97M-V": 9.05, "PBE0-D3(BJ)": 8.76, "r²SCAN-D4": 8.66, "B2GP-PLYP-D3(BJ)": 8.91, "CCSD(T)": 9.03}, {"member": "ZnCl2(PH3) (X = Cl)", "ωB97M-V": 10.45, "PBE0-D3(BJ)": 10.02, "r²SCAN-D4": 9.76, "B2GP-PLYP-D3(BJ)": 10.3, "CCSD(T)": 10.56}], "agreement": {"margin": 0.05, "all methods": {"on_each_member's_sign": {"agree": 2, "disagree": 0}, "on_each_pair's_order": {"agree": 1, "disagree": 0}}, "PBE0-D3(BJ) against ωB97M-V": {"on_each_member's_sign": {"agree": 2, "disagree": 0}, "on_each_pair's_order": {"agree": 1, "disagree": 0}, "mean_difference": -0.36, "mean_absolute_difference_as_percent_of_the_mean_size": 3.7, "mean_absolute_difference_in_changes_between_members_as_percent_of_their_mean_size": 10.0}, "r²SCAN-D4 against ωB97M-V": {"on_each_member's_sign": {"agree": 2, "disagree": 0}, "on_each_pair's_order": {"agree": 1, "disagree": 0}, "mean_difference": -0.54, "mean_absolute_difference_as_percent_of_the_mean_size": 5.5, "mean_absolute_difference_in_changes_between_members_as_percent_of_their_mean_size": 21.4}, "B2GP-PLYP-D3(BJ) against ωB97M-V": {"on_each_member's_sign": {"agree": 2, "disagree": 0}, "on_each_pair's_order": {"agree": 1, "disagree": 0}, "mean_difference": -0.145, "mean_absolute_difference_as_percent_of_the_mean_size": 1.5, "mean_absolute_difference_in_changes_between_members_as_percent_of_their_mean_size": 0.7}, "CCSD(T) against ωB97M-V": {"on_each_member's_sign": {"agree": 2, "disagree": 0}, "on_each_pair's_order": {"agree": 1, "disagree": 0}, "mean_difference": 0.045, "mean_absolute_difference_as_percent_of_the_mean_size": 0.7, "mean_absolute_difference_in_changes_between_members_as_percent_of_their_mean_size": 9.3}}}, {"quantity": "the adiabatic ionisation energy, in eV", "methods_and_checks": ["Single points in PySCF, in a triple-zeta basis with diffuse functions (quadruple zeta for CCSD(T)), on ωB97X-D3(BJ) structures, with a shared spin–orbit shift and, unless the value is vertical, zero-point energy. A member may never have been made. Each ion has the lowest form that any start reached. Other isomers weren't searched for, and may lie lower. The check that follows covers only the members that are marked as within it. On 34 measured adiabatic ionisation energies of main-group molecules (mostly small hydrides, halides and alkyls, and none of Ga, In, Sn or Zn), ωB97M-V is off by a mean of 0.16 eV (1.6%), which passes the limit of 3% that was set beforehand, as do its trends."], "members": [{"member": "ZnMe2(PH3) (X = Me)", "ωB97M-V": 8.04, "PBE0-D3(BJ)": 7.82, "r²SCAN-D4": 7.72, "B2GP-PLYP-D3(BJ)": 7.9, "CCSD(T)": 8.04}, {"member": "ZnCl2(PH3) (X = Cl)", "note": "ZnCl2(PH3)⁺ has 1 stretched or broken Zn–P bond (4.03 Å). Without the long bond, its pieces are ZnCl2 (Hirshfeld charge +0.36) and PH3 (Hirshfeld charge +0.64). They share the spin, and are closest at Cl and P (2.63 Å). DFT tends to favour such a sharing of the charge falsely. So this value isn't comparable with an intact ion's.", "ωB97M-V": 9.56, "PBE0-D3(BJ)": 9.43, "r²SCAN-D4": 9.41, "B2GP-PLYP-D3(BJ)": 9.52, "CCSD(T)": 9.64}], "agreement": {"margin": 0.05, "all methods": {"on_each_member's_sign": {"agree": 2, "disagree": 0}, "on_each_pair's_order": {"agree": 1, "disagree": 0}}, "PBE0-D3(BJ) against ωB97M-V": {"on_each_member's_sign": {"agree": 2, "disagree": 0}, "on_each_pair's_order": {"agree": 1, "disagree": 0}, "mean_difference": -0.175, "mean_absolute_difference_as_percent_of_the_mean_size": 2.0, "mean_absolute_difference_in_changes_between_members_as_percent_of_their_mean_size": 5.9}, "r²SCAN-D4 against ωB97M-V": {"on_each_member's_sign": {"agree": 2, "disagree": 0}, "on_each_pair's_order": {"agree": 1, "disagree": 0}, "mean_difference": -0.235, "mean_absolute_difference_as_percent_of_the_mean_size": 2.7, "mean_absolute_difference_in_changes_between_members_as_percent_of_their_mean_size": 11.2}, "B2GP-PLYP-D3(BJ) against ωB97M-V": {"on_each_member's_sign": {"agree": 2, "disagree": 0}, "on_each_pair's_order": {"agree": 1, "disagree": 0}, "mean_difference": -0.09, "mean_absolute_difference_as_percent_of_the_mean_size": 1.0, "mean_absolute_difference_in_changes_between_members_as_percent_of_their_mean_size": 6.6}, "CCSD(T) against ωB97M-V": {"on_each_member's_sign": {"agree": 2, "disagree": 0}, "on_each_pair's_order": {"agree": 1, "disagree": 0}, "mean_difference": 0.04, "mean_absolute_difference_as_percent_of_the_mean_size": 0.5, "mean_absolute_difference_in_changes_between_members_as_percent_of_their_mean_size": 5.3}}}, {"quantity": "the peak of the total cross section for ionisation by electrons, in Å²", "methods_and_checks": ["The binary-encounter-Bethe (BEB) model, on PySCF's Hartree–Fock orbitals with its threshold moved to DFT's ionisation energy, or on G₀W₀'s levels from ωB97X-D3(BJ). Both have core potentials beyond Ne. On 13 measured peak cross sections of main-group molecules (etchants, CO2 and halides of Si, Ga, Ge and Sn), BEB on Hartree–Fock's levels is off by a mean of 1.54 Å² (20.6%), and it misses the limits that were set beforehand (20% in values, 50% in their differences, and 85% of those with the right sign). On those 13, BEB on G₀W₀'s levels is off by 22.7%, and misses the limits too. On 7 more (alcohols, oxides of nitrogen and C2H2), which are too few to judge, the two are off by 12.5% and 20.6%, or 16.1% and 19.5% with a rough value for SiMe4."], "members": [{"member": "ZnMe2(PH3) (X = Me)", "BEB on Hartree–Fock's levels": 13.9, "BEB on G₀W₀'s levels": 14.9}, {"member": "ZnCl2(PH3) (X = Cl)", "BEB on Hartree–Fock's levels": 13.4, "BEB on G₀W₀'s levels": 14.6}], "agreement": {"BEB on G₀W₀'s levels against BEB on Hartree–Fock's levels": {"on_each_member's_sign": {"agree": 2, "disagree": 0}, "on_each_pair's_order": {"agree": 1, "disagree": 0}, "mean_difference": 1.1, "mean_absolute_difference_as_percent_of_the_mean_size": 8.1, "mean_absolute_difference_in_changes_between_members_as_percent_of_their_mean_size": 40.0}}}, {"quantity": "the mean static electronic polarisability, in Å³", "methods_and_checks": ["ωB97M-V without its VV10 term, in PySCF, with all electrons in x2c-TZVPPall and diffuse functions. The polarisability is the electronic part alone, from the dipole in small static fields. The check that follows covers only the members that are marked as within it. On 16 measured polarisabilities (of hydrides, halides, three metallocenes and OsO4), ωB97M-V is off by a mean of 0.31 Å³ (3.6%), which passes the limit of 6% that was set beforehand, as do its trends."], "members": [{"member": "ZnMe2(PH3) (X = Me)", "ωB97M-V": 12.6}, {"member": "ZnCl2(PH3) (X = Cl)", "ωB97M-V": 12.2}]}]}